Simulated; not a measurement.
{"series": "on bare Ru(0001): AlL₃ dissociates at its bond to L", "what_changes": "the ligand L", "about": "These values are gathered from the members' own records, and the series may have further members that aren't given here. A pair of members is compared in the methods that have both. The methods disagree on it if two put it in opposite orders, each by more than any stated margin, and it's otherwise too close to tell if one is within that margin. Signs are counted likewise. A percentage is null where the mean size is within the margin. Agreement between methods doesn't show that they're right.", "quantities": [{"quantity": "the adsorption energy, in eV", "methods_and_checks": ["Plane-wave PAW DFT on slabs in the DFT code, with no zero-point terms. A learned potential proposed the structures, r²SCAN+rVV10 converged them, and any other method is a single point on those. This sort of step missed our check against measurements. Against 10 barriers from the gas to the dissociation of H₂, CH₄ and NH₃ on elemental metals, derived from experiments, r²SCAN+rVV10 was off by 0.34 eV on average (55% of their mean size), and too low in 9. Of 24 differences over 0.3 eV between those cases, r²SCAN+rVV10 had the right sign in 24, and was off by 0.26 eV (35%) on average. Most of the references are for a rigid face, where ours relaxes. That of H₂ on Ru is on the way in from the gas, where ours is a later saddle. No precursor was checked. RPBE has no dispersion term, so can put a state that dispersion binds, as it does a large adsorbed molecule, far too high. The methods' agreement is therefore also counted without it."], "members": [{"member": "Cl (monomer)", "note": "Its own record lists a doubt.", "r²SCAN+rVV10": -2.63, "rev-vdW-DF2": -2.28, "RPBE": -1.1}, {"member": "Me (monomer)", "r²SCAN+rVV10": -2.29, "rev-vdW-DF2": -1.81, "RPBE": -0.29}], "agreement": {"margin": 0.03, "all methods but RPBE": {"on_each_member's_sign": {"agree": 2, "disagree": 0}, "on_each_pair's_order": {"agree": 1, "disagree": 0}}, "all methods": {"on_each_member's_sign": {"agree": 2, "disagree": 0}, "on_each_pair's_order": {"agree": 1, "disagree": 0}}, "rev-vdW-DF2 against r²SCAN+rVV10": {"on_each_member's_sign": {"agree": 2, "disagree": 0}, "on_each_pair's_order": {"agree": 1, "disagree": 0}, "mean_difference": 0.415, "mean_absolute_difference_as_percent_of_the_mean_size": 16.9, "mean_absolute_difference_in_changes_between_members_as_percent_of_their_mean_size": 38.2}, "RPBE against r²SCAN+rVV10": {"on_each_member's_sign": {"agree": 2, "disagree": 0}, "on_each_pair's_order": {"agree": 1, "disagree": 0}, "mean_difference": 1.76, "mean_absolute_difference_as_percent_of_the_mean_size": 71.7, "mean_absolute_difference_in_changes_between_members_as_percent_of_their_mean_size": 138.2}}}, {"quantity": "the reaction energy, in eV", "methods_and_checks": ["Plane-wave PAW DFT on slabs in the DFT code, with no zero-point terms. A learned potential proposed the structures, r²SCAN+rVV10 converged them, and any other method is a single point on those. This sort of step missed our check against measurements. Against 10 barriers from the gas to the dissociation of H₂, CH₄ and NH₃ on elemental metals, derived from experiments, r²SCAN+rVV10 was off by 0.34 eV on average (55% of their mean size), and too low in 9. Of 24 differences over 0.3 eV between those cases, r²SCAN+rVV10 had the right sign in 24, and was off by 0.26 eV (35%) on average. Most of the references are for a rigid face, where ours relaxes. That of H₂ on Ru is on the way in from the gas, where ours is a later saddle. No precursor was checked. RPBE has no dispersion term, so can put a state that dispersion binds, as it does a large adsorbed molecule, far too high. The methods' agreement is therefore also counted without it."], "members": [{"member": "Cl (monomer)", "note": "Its own record lists a doubt.", "r²SCAN+rVV10": -2.97, "rev-vdW-DF2": -2.64, "RPBE": -1.35}, {"member": "Me (monomer)", "r²SCAN+rVV10": -2.61, "rev-vdW-DF2": -2.21, "RPBE": -0.77}], "agreement": {"margin": 0.03, "all methods but RPBE": {"on_each_member's_sign": {"agree": 2, "disagree": 0}, "on_each_pair's_order": {"agree": 1, "disagree": 0}}, "all methods": {"on_each_member's_sign": {"agree": 2, "disagree": 0}, "on_each_pair's_order": {"agree": 1, "disagree": 0}}, "rev-vdW-DF2 against r²SCAN+rVV10": {"on_each_member's_sign": {"agree": 2, "disagree": 0}, "on_each_pair's_order": {"agree": 1, "disagree": 0}, "mean_difference": 0.365, "mean_absolute_difference_as_percent_of_the_mean_size": 13.1, "mean_absolute_difference_in_changes_between_members_as_percent_of_their_mean_size": 19.4}, "RPBE against r²SCAN+rVV10": {"on_each_member's_sign": {"agree": 2, "disagree": 0}, "on_each_pair's_order": {"agree": 1, "disagree": 0}, "mean_difference": 1.73, "mean_absolute_difference_as_percent_of_the_mean_size": 62.0, "mean_absolute_difference_in_changes_between_members_as_percent_of_their_mean_size": 61.1}}}]}